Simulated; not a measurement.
{"material": "amorphous Zr₆₅Ga₂₄Ti₁₁ oxide", "family": "optical oxide films and glasses", "design": {"base": "Zr", "second": "Ga", "second_percent": 24, "third": "Ti", "third_percent": 11, "fourth": null, "fourth_percent": 0}, "nominal_atomic_percent": {"Ga": 8.33, "O": 65.28, "Ti": 3.82, "Zr": 22.57}, "method": "One cell of this glass, which learned potentials quenched from the melt and DFT then relaxed. One cell's values scatter about the glass's. Springs kept the hot anions from pairing. So fast a quench leaves more disorder than a real glass has, and the composition may really crystallise or unmix. VASP then calculated the cells in r²SCAN+rVV10 at one k-point, without spin. A cell counts as relaxed if no force is over 0.15 eV/Å. A learned potential proposes how the ions follow a strain or a field, and directions in which it slides are pinned. That can leave one cell's modulus a fifth too high. The moduli are Voigt's averages, an upper bound. Neighbours are counted within 1.32 times the cation's usual distance to its three nearest anions, and their means are over the cations. The mean bond length averages each kind of bond's median. The formation energy is from the elements' crystals and molecules, whose runs had their own cutoff and k-meshes, with no correction. The electrons' responses are plain r²SCAN's. The spectrum is of independent electrons on a finer mesh, with the empty bands raised by HSE06's shift. Tauc's line is fitted where α is 30,000 to 200,000 per cm, and no gap is given where it ends well below the cells' lowest transitions. The index is at 633 nm, from ε∞ in a finite field, with that spectrum's dispersion.", "check_against_measurements": {"summary": "Against measurements on dense films and bulk glasses of oxides and oxynitrides, this method's mean error, and its root-mean-square error in a change, were: density 1% low and 5% (45 cases); Young's modulus 18% low and 21% (29 cases); index 1% high and 3% (34 cases); dielectric constant κ 3% low and 37% (76 cases); Tauc gap 13% low and 23% (31 cases, and 1 with no value). Over amorphous materials of all sorts, they were 1% high and 2% for 50 bond lengths, and 1% high and 13% for 53 coordination numbers. No formation energy or thermal conductivity was compared.", "properties": {"density": {"bar": "met", "least_change_taken_as_resolved": "12%"}, "Young's modulus": {"bar": "missed, with an error in a change of 21% (23% among films), against a bar of 11% and 64% for predicting no change", "least_change_taken_as_resolved": "26%"}, "refractive index": {"bar": "missed, with an error in a change of 4.1% among films, against a bar of 3.5% and 19% for predicting no change", "least_change_taken_as_resolved": "7%"}, "dielectric constant κ": {"bar": "missed, with an error in a change of 37% (45% among films), against a bar of 15% and 90% for predicting no change", "least_change_taken_as_resolved": "57%"}, "Tauc gap": {"bar": "missed, with an error in a change of 23%, against a bar of 9% and 39% for predicting no change", "least_change_taken_as_resolved": "26%"}, "mean bond length": {"bar": "missed, with an error in a change of 2.7% among films, against a bar of 2% and 22% for predicting no change", "least_change_taken_as_resolved": "4%"}, "mean coordination number": {"bar": "missed, with an error in a change of 13% (15% among films), against a bar of 10% and 69% for predicting no change", "least_change_taken_as_resolved": "17%"}}}, "known_limit": "In the comparison with measurements, five of nine films with much La or Zr had a calculated κ of 1.6 to 1.8 times the measured one, though two of LaLuO₃ had a third too little. So a rise in κ that comes from adding either may not be real.", "atoms_in_the_cell": {"Ga": 8, "O": 64, "Ti": 4, "Zr": 22}, "density_g_per_cm3": 5.27, "youngs_modulus_gpa": 140.948, "mean_coordination": 5.912, "mean_bond_length_angstrom": 2.064, "formation_energy_ev_per_atom": -3.279, "static_dielectric_constant": 20.768, "refractive_index": 2.153, "tauc_gap_ev": 4.385, "bulk_modulus_gpa": 108.482, "shear_modulus_gpa": 54.91, "electronic_dielectric_constant": 4.471, "hse06_gap_between_levels_at_gamma_ev": 4.582, "failures": [], "structure_from_the_learned_potential": {"cubic_cell_side_angstrom": 10.61, "positions_angstrom": {"Ga": [[0.765, 2.431, 4.26], [0.56, 0.516, 1.608], [10.252, 10.276, 6.601], [6.659, 3.404, 0.651], [8.794, 7.665, 8.27], [1.585, 2.37, 7.14], [9.189, 2.88, 2.304], [7.805, 0.473, 8.382]], "O": [[1.489, 9.945, 6.12], [4.12, 7.102, 5.746], [1.356, 3.278, 2.73], [4.111, 0.174, 4.596], [6.035, 2.09, 6.694], [1.328, 9.591, 9.559], [7.039, 10.124, 1.467], [4.162, 4.787, 8.969], [1.107, 3.321, 8.785], [9.697, 5.589, 7.559], [4.783, 8.216, 2.783], [0.319, 1.113, 7.707], [1.66, 5.898, 3.971], [10.288, 9.575, 1.271], [2.566, 4.263, 0.669], [3.993, 1.932, 9.947], [4.306, 0.75, 1.668], [3.453, 9.804, 8.143], [3.718, 2.793, 3.558], [6.438, 5.202, 7.226], [4.662, 9.25, 10.39], [9.125, 3.933, 9.941], [2.017, 7.12, 9.178], [2.312, 5.212, 7.248], [9.46, 2.236, 4.02], [7.943, 7.529, 6.605], [9.668, 4.637, 2.028], [7.504, 9.025, 9.003], [9.674, 6.14, 4.781], [10.222, 8.798, 7.72], [1.16, 0.679, 3.338], [4.471, 5.69, 3.021], [7.832, 6.152, 9.235], [5.96, 9.521, 6.49], [5.071, 7.163, 8.337], [5.119, 3.373, 1.65], [6.373, 3.542, 9.425], [9.656, 9.264, 4.922], [7.136, 7.536, 4.138], [0.545, 5.723, 0.072], [2.042, 8.707, 3.809], [2.56, 6.915, 1.461], [6.01, 0.661, 8.832], [7.206, 0.227, 4.188], [6.852, 5.048, 3.657], [6.164, 2.44, 4.14], [1.152, 7.38, 6.039], [7.06, 5.171, 0.89], [3.553, 2.386, 7.388], [8.522, 2.284, 8.079], [8.394, 0.203, 6.59], [7.936, 7.479, 1.344], [5.175, 6.831, 0.594], [2.471, 9.347, 1.108], [8.225, 3.908, 5.924], [0.032, 7.112, 2.166], [8.989, 0.394, 9.791], [1.822, 1.292, 0.5], [0.621, 3.466, 5.846], [2.175, 1.673, 5.399], [7.519, 2.246, 1.722], [9.671, 7.717, 10.061], [10.078, 1.909, 1.033], [4.568, 4.235, 5.379]], "Ti": [[3.962, 8.175, 1.164], [5.074, 2.278, 8.587], [5.149, 4.068, 3.517], [2.333, 10.459, 4.578]], "Zr": [[3.318, 7.099, 3.984], [4.322, 2.05, 5.453], [4.347, 5.522, 6.923], [0.166, 7.791, 4.14], [6.104, 0.861, 2.532], [1.17, 5.192, 2.036], [10.104, 2.152, 9.551], [0.53, 5.452, 6.188], [7.756, 5.874, 5.38], [5.408, 9.141, 8.32], [8.144, 4.269, 8.063], [1.709, 8.614, 7.795], [9.055, 5.884, 0.424], [8.447, 9.326, 0.367], [3.095, 10.562, 10.144], [7.709, 1.987, 5.451], [2.108, 5.011, 9.403], [5.828, 5.806, 9.64], [7.489, 9.172, 5.31], [3.175, 2.509, 1.581], [6.385, 6.692, 2.396], [0.979, 7.997, 0.38]]}}, "structure_relaxed_by_dft": {"cubic_cell_side_angstrom": 10.6, "positions_angstrom": {"Ga": [[0.782, 2.416, 4.26], [0.562, 0.496, 1.603], [10.246, 10.268, 6.576], [6.673, 3.39, 0.648], [8.793, 7.646, 8.265], [1.587, 2.37, 7.14], [9.17, 2.864, 2.322], [7.798, 0.475, 8.379]], "O": [[1.513, 9.934, 6.104], [4.119, 7.098, 5.735], [1.357, 3.264, 2.717], [4.142, 0.193, 4.544], [6.028, 2.107, 6.709], [1.325, 9.594, 9.551], [7.0, 10.101, 1.477], [4.171, 4.77, 8.948], [1.097, 3.319, 8.783], [9.693, 5.595, 7.547], [4.777, 8.217, 2.8], [0.312, 1.108, 7.691], [1.643, 5.885, 3.963], [10.261, 9.547, 1.302], [2.576, 4.271, 0.669], [3.983, 1.939, 9.924], [4.273, 0.736, 1.635], [3.455, 9.806, 8.136], [3.719, 2.783, 3.545], [6.442, 5.2, 7.193], [4.649, 9.23, 10.379], [9.111, 3.927, 9.95], [2.018, 7.123, 9.177], [2.31, 5.22, 7.245], [9.45, 2.212, 4.043], [7.94, 7.532, 6.593], [9.658, 4.623, 2.042], [7.484, 9.011, 8.999], [9.667, 6.149, 4.776], [10.22, 8.788, 7.708], [1.174, 0.674, 3.334], [4.476, 5.68, 3.022], [7.819, 6.151, 9.232], [5.939, 9.52, 6.476], [5.069, 7.153, 8.342], [5.116, 3.37, 1.638], [6.38, 3.555, 9.411], [9.647, 9.273, 4.905], [7.137, 7.534, 4.125], [0.548, 5.709, 0.063], [2.039, 8.702, 3.794], [2.561, 6.914, 1.494], [5.998, 0.664, 8.836], [7.207, 0.229, 4.188], [6.845, 5.039, 3.651], [6.161, 2.441, 4.151], [1.162, 7.383, 6.007], [7.054, 5.165, 0.898], [3.544, 2.404, 7.377], [8.517, 2.283, 8.079], [8.379, 0.2, 6.584], [7.921, 7.473, 1.34], [5.156, 6.821, 0.61], [2.456, 9.351, 1.116], [8.23, 3.907, 5.921], [0.013, 7.085, 2.145], [8.987, 0.378, 9.791], [1.801, 1.302, 0.481], [0.629, 3.463, 5.838], [2.197, 1.66, 5.396], [7.498, 2.217, 1.743], [9.666, 7.711, 10.055], [10.058, 1.896, 1.042], [4.544, 4.227, 5.365]], "Ti": [[3.953, 8.182, 1.177], [5.069, 2.3, 8.564], [5.15, 4.054, 3.503], [2.361, 10.436, 4.554]], "Zr": [[3.307, 7.082, 3.971], [4.321, 2.06, 5.446], [4.349, 5.521, 6.915], [0.149, 7.798, 4.111], [6.063, 0.835, 2.554], [1.171, 5.178, 2.03], [10.101, 2.145, 9.56], [0.541, 5.458, 6.167], [7.75, 5.867, 5.377], [5.408, 9.135, 8.312], [8.137, 4.266, 8.056], [1.713, 8.62, 7.789], [9.055, 5.877, 0.445], [8.426, 9.313, 0.375], [3.105, 10.566, 10.137], [7.714, 1.988, 5.447], [2.106, 5.012, 9.391], [5.82, 5.801, 9.651], [7.471, 9.164, 5.3], [3.166, 2.507, 1.568], [6.375, 6.686, 2.4], [0.983, 7.99, 0.38]]}}, "run_times": ["melt and quench on the learned potential PET-MAD-S 1.6 (with VASP's single points, to correct its pressure), 6 runs (98 to 103 atoms): 3,472 to 12,508 s each on 4 vCPUs (AMD EPYC, Intel Xeon).", "r²SCAN+rVV10 relaxation in VASP, 6 runs (98 to 103 atoms): 941 to 1,534 s each on 16 vCPUs (AMD EPYC, Intel Xeon).", "r²SCAN response to a field in VASP, 4 runs (98 to 101 atoms): 1,983 to 2,187 s each on 16 vCPUs (AMD EPYC).", "r²SCAN+rVV10 force constants in VASP, 4 runs (98 to 101 atoms): 1,015 to 1,470 s each on 16 vCPUs (AMD EPYC).", "r²SCAN+rVV10 elastic constants in VASP, 6 runs (98 to 103 atoms): 1,920 to 5,744 s each on 16 vCPUs (AMD EPYC).", "HSE06 levels in VASP, 4 runs (98 to 101 atoms): 255 to 826 s each on 16 vCPUs (AMD EPYC).", "r²SCAN optical spectrum in VASP, 4 runs (98 to 101 atoms): 966 to 1,936 s each on 16 vCPUs (AMD EPYC, Intel Xeon)."]}